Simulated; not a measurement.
{"property": "how strain changes a point defect's energies", "host": "B2 NiAl", "formula": "NiAl", "defect": "S on a site of Al", "symbol": "S_Al", "method": "Plane-wave PAW DFT, in a supercell of 128 sites with 6×6×6 k-points, Methfessel–Paxton smearing of 0.2 eV and the defect's own symmetry, at 0 K and without vibrations, dispersion or spin–orbit coupling. It started on that site and was rattled and relaxed, and no other site was searched. PBEsol relaxed the atoms to 0.005 eV/Å without strain, and to 0.01 at each strain of the series. r²SCAN and RPBE each moved the atoms again, without strain. Each method has its own lattice and elastic constants, and its cutoff's middle is 390 eV in PBEsol, 570 eV in r²SCAN and 390 eV in RPBE. Each relaxed cell was searched for lower electronic states of that symmetry. A strained one starts from the unstrained structure and magnetic order, so another form may come lower under strain. Dipoles come from the stress less the perfect supercell's, averaged over the defect's own symmetry.", "known_error": "On about 4×4×4 k-points the main method (PBEsol, or RPBE in Fe, Co and Ni) missed 63 measured volumes of solutes and vacancies in elemental metals by just over 25% of their mean size on average, with every clear sign right, which narrowly fails a mark that was set beforehand. It was worst in iron and for both vacancies that were checked, whose contractions came out about twice the measured ones. No compound was checked. The series' departures from straight lines depend on the k-mesh, and are unsure.", "definitions": "Strain and stress are positive in tension. The conventional cell's a lies along x and its b in the plane of x and y, and tensors are listed as xx, yy, zz, yz, xz and xy. The elastic dipole is minus the formation energy's slope in the strain, with the atoms' chemical potentials fixed. The relaxation volume is that energy's slope in the pressure, where 1 Å³ is 6.24 meV/GPa. It's the crystal's change of volume at a fixed number of sites. An atom's listed neighbours are only its nearest, and may leave out bonds that are over about a tenth longer. Under biaxial strain the crystal is a film on the named plane with a free face, and under uniaxial stress a bar along the named direction with free sides, both by linear elasticity.", "notes": [], "host_crystal": {"space_group": "Pm-3m", "a_b_c_Å": {"PBEsol": [2.862, 2.862, 2.862], "r²SCAN": [2.864, 2.864, 2.864], "RPBE": [2.916, 2.916, 2.916]}, "volume_per_atom_Å3": {"PBEsol": 11.72, "r²SCAN": 11.74, "RPBE": 12.4}, "bulk_modulus_GPa": {"PBEsol": 173, "r²SCAN": 176, "RPBE": 149}, "elastic_constants_in_PBEsol_GPa": {"C11": 225, "C12": 147, "C44": 128}}, "structure_in_PBEsol": {"point_group_within_0.04_Å": "m-3m", "in_words": "One S has 8 Ni at 2.44 Å, and lies on a site of Al, which in the perfect crystal has 8 neighbours at a mean 2.48 Å.", "nearest_atoms_Å": ["S 0.00 0.00 0.00", "Ni -1.41 -1.41 -1.41", "Ni -1.41 -1.41 1.41", "Ni 1.41 -1.41 -1.41", "Ni 1.41 -1.41 1.41", "Ni -1.41 1.41 -1.41", "Ni 1.41 1.41 -1.41", "Ni -1.41 1.41 1.41", "Ni 1.41 1.41 1.41"]}, "Bader_charges_and_volumes_in_PBEsol": "S -0.66 e and 14.3 Å³; the perfect host's Al +1.74 e and 6.2 Å³; the perfect host's Ni -1.74 e and 17.2 Å³", "elastic_dipole_eV": {"PBEsol": [0.5, 0.5, 0.5, 0.0, 0.0, 0.0], "r²SCAN": [1.1, 1.1, 1.1, 0.0, 0.0, 0.0], "RPBE": [1.3, 1.3, 1.3, 0.0, 0.0, 0.0]}, "relaxation_volume_Å3": {"PBEsol": 0.5, "r²SCAN": 1.0, "RPBE": 1.4}, "slopes_of_the_formation_energy": {"meV_per_%_of_biaxial_strain": {"(0 0 1)": {"PBEsol": -3, "r²SCAN": -8, "RPBE": -9}}, "meV_per_%_of_strain_under_uniaxial_stress": {"[1 0 0]": {"PBEsol": -1, "r²SCAN": -2, "RPBE": -3}}}, "agreement_of_the_methods": "Each of the defect's volumes and slopes has 3 methods. Of the 2 that aren't close to zero, they agree on every sign, and their range is a median 65% of the largest size.", "series_in_PBEsol": {"hydrostatic_pressure": {"volume_change_%": [-1.5, 0.0, 1.5], "pressure_GPa": [2.68, 0.0, -2.5], "defect": {"change_in_formation_energy_meV": [7, 0, -8], "mean_distance_from_S_to_its_8_nearest_Ni_Å": [2.426, 2.438, 2.45]}}, "biaxial_strain_on_(0 0 1)": {"strain_%": [-2.0, -1.0, 0.0, 1.0, 2.0], "stress_GPa": [-3.42, -1.75, 0.0, 1.86, 3.87], "volume_change_per_unit_strain": 0.69, "defect": {"change_in_formation_energy_meV": [4, 5, 0, -5, -15], "mean_distance_from_S_to_its_8_nearest_Ni_Å": [2.427, 2.432, 2.438, 2.444, 2.452]}}, "uniaxial_stress_along_[1 0 0]": {"strain_%": [-1.0, 0.0, 1.0], "stress_GPa": [-1.16, 0.0, 1.02], "volume_change_per_unit_strain": 0.21, "defect": {"change_in_formation_energy_meV": [0, 0, -1], "mean_distance_from_S_to_its_8_nearest_Ni_Å": [2.436, 2.438, 2.44]}}}, "run_times": ["PBEsol relaxation, in the DFT code (128 atoms): 57 s on 32 vCPUs (AMD EPYC 9755).", "PBEsol relaxation and search for lower states of the perfect supercell, in the DFT code (128 atoms): 56 s on 32 vCPUs (AMD EPYC).", "PBEsol relaxation and search for lower states, in the DFT code (128 atoms): 184 s on 32 vCPUs (AMD EPYC 9755).", "PBEsol relaxations and searches for lower states under strain of the perfect supercell, in the DFT code, 3 runs (128 atoms): 116 to 393 s each on 32 vCPUs (AMD EPYC).", "PBEsol relaxations and searches for lower states under strain, in the DFT code, 3 runs (128 atoms): 205 to 1,120 s each on 32 vCPUs (AMD EPYC 9755, Intel Xeon).", "r²SCAN relaxation and search for lower states of the perfect supercell, in the DFT code (128 atoms): 123 s on 32 vCPUs (AMD EPYC).", "r²SCAN relaxation and search for lower states, in the DFT code (128 atoms): 261 s on 32 vCPUs (AMD EPYC).", "RPBE relaxation and search for lower states of the perfect supercell, in the DFT code (128 atoms): 76 s on 32 vCPUs (AMD EPYC).", "RPBE relaxation and search for lower states, in the DFT code (128 atoms): 120 s on 32 vCPUs (AMD EPYC)."]}